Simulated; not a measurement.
{"formula": "CsAgHfS3", "space_group": "P2_1/m", "property": "effective masses", "method": {"name": "r²SCAN+rVV10 without spin–orbit coupling or phonons, as the bare bands' conductivity masses, averaged over each edge's carriers at 300 K", "program": "The DFT code and BoltzTraP2 26.3.1", "known_error": "In our tests against HSE06 with spin–orbit coupling, r²SCAN's mean masses were 8% off for the electrons of 12 semiconductors and 13% off for the holes of nine, which were mostly too light."}, "notes": ["A carrier's mass is the harmonic mean over directions.", "The distance to the next band is the least at one k-point, among the states within 0.1 eV of the edge.", "Values are capped at 50 mₑ. A heavier mass is only rough, and the interpolation's noise can make it far too light.", "Coordinates of k are in the reciprocal axes of the conventional cell.", "The remaining notes are on the crystal's structure and ground state.", "r²SCAN+rVV10 puts Cu's and Ag's filled d levels too high, so such a compound's gap is typically 0.6 to 1.1 eV too narrow, and can close."], "values": {"electron_mass_mₑ": 0.84, "electron_masses_by_direction_mₑ": {"along b": 0.36, "at 8° from the normal to the bc plane": 1.7, "at 8° from c": 5.6}, "electron_density_of_states_mass_mₑ": 1.3, "effective_density_of_conduction_states_at_300_K_per_cm3": 3.8e+19, "conduction_bottom_at": "zone-boundary point k = (0, 0, 0.5)", "distance_to_the_next_conduction_band_eV": 0.26, "hole_mass_mₑ": 1.0, "hole_masses_by_direction_mₑ": {"along b": 0.47, "along [101]": 1.3, "at 8° from [10−1]": "over 50"}, "hole_density_of_states_mass_mₑ": 2.0, "effective_density_of_valence_states_at_300_K_per_cm3": 6.9e+19, "valence_top_at": "Γ", "distance_to_the_next_valence_band_eV": 0.36}, "structure": {"cell": {"a": 8.712, "b": 3.835, "c": 9.879, "beta": 112.92}, "sites": [["Cs", "2e", 0.2464, 0.25, 0.274], ["Ag", "2e", 0.0675, 0.25, 0.6082], ["Hf", "2e", 0.6839, 0.25, 0.1525], ["S", "2e", 0.1316, 0.25, 0.8766], ["S", "2e", 0.5256, 0.25, 0.8689], ["S", "2e", 0.7474, 0.25, 0.4217]], "relaxed_in": "r²SCAN+rVV10", "starting_structure": "a calculated one from the Open Quantum Materials Database"}, "ground_state": {"method": "r²SCAN+rVV10", "program": "dft", "energy_above_hull_meV_per_atom": 0, "magnetic_order": "none"}, "notes_on_the_results": {"notes": ["Holes, whose edge lies at Γ: 0.47 mₑ along b, 1.27 along [101] and 71 at 8° from [10−1], with a harmonic mean of 1.02. Their density-of-states mass, with all bands and valleys, is 1.96 mₑ. At the edge's own wavevector, the next band lies 0.49 eV lower. Among the states within 0.1 eV of the edge, that vertical distance falls to about 0.36 eV."]}, "run_times": {"this_property": ["r²SCAN+rVV10 single point with band energies, 6 runs (12 atoms, 36 k-points): from 9 s (bands at 260 k-points) to 67 s (bands at 320 k-points) on 16 vCPUs, summing to 2.9 min.", "BoltzTraP2, band interpolation and Boltzmann transport (12 atoms, 4 bands, 680 irreducible k-points): 27 s on 4 vCPUs (AMD EPYC).", "Together these used 48 vCPU-minutes."]}}